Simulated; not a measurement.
{"formula": "CsInMo2O8", "space_group": "P-3m1", "property": "effective masses", "method": {"name": "r²SCAN without spin–orbit coupling or phonons, as the bare bands' conductivity masses, averaged over each edge's carriers at 300 K", "program": "The DFT code and BoltzTraP2 26.3.1"}, "notes": ["A carrier's mass is the harmonic mean over directions.", "The distance to the next band is the least at one k-point, among the states within 0.1 eV of the edge.", "Values are capped at 50 mₑ. A heavier mass is only rough, and the interpolation's noise can make it far too light.", "The remaining notes are on the crystal's structure and ground state.", "In a wide-gap oxide of Ti, V, Nb, Ta, Mo or W, the gap in r²SCAN is typically 0 to 15% below the measured edge of absorption, by our tests."], "caution": "Some of these results are doubtful; see the notes after them.", "structure": {"cell": {"a": 5.88, "c": 8.112}, "sites": [["Cs", "1a", 0, 0, 0], ["In", "1b", 0, 0, 0.5], ["Mo", "2d", "1/3", "2/3", 0.2744], ["O", "2d", "1/3", "2/3", 0.0622], ["O", "6i", 0.1673, 0.8327, 0.342]], "relaxed_in": "r²SCAN", "starting_structure": "a calculated one from the Open Quantum Materials Database"}, "values": {"electron_mass_mₑ": 5.2, "electron_masses_by_direction_mₑ": {"in the ab plane": 3.6, "along c": "over 50"}, "electron_density_of_states_mass_mₑ": 10, "effective_density_of_conduction_states_at_300_K_per_cm3": 8.5e+20, "conduction_bottom_at": "M", "distance_to_the_next_conduction_band_eV": 0.12, "hole_mass_mₑ": 4.5, "hole_masses_by_direction_mₑ": {"in the ab plane": 4.2, "along c": 5.1}, "hole_density_of_states_mass_mₑ": 13, "effective_density_of_valence_states_at_300_K_per_cm3": 1.2e+21, "valence_top_at": "M", "distance_to_the_next_valence_band_eV": 0.0}, "ground_state": {"method": "r²SCAN", "program": "dft", "energy_above_hull_meV_per_atom": 0, "magnetic_order": "none"}, "notes_on_the_results": {"notes": ["Electrons, whose edge lies at M: 3.57 mₑ in the ab plane and 52 along c, with a harmonic mean of 5.19. Their density-of-states mass, with all bands and valleys, is 10.4 mₑ. At the edge's own wavevector, the next band lies 0.30 eV higher. Among the states within 0.1 eV of the edge, that vertical distance falls to about 0.12 eV."], "on_the_method": {"known_error": "We have no test on bands as narrow as its electrons' and holes', whose masses depend strongly on the functional, and whose real carriers often hop as small polarons."}}, "run_times": {"this_property": ["r²SCAN single point with band energies, 2 runs (12 atoms, 48 k-points): 6 s (bands at 1 k-point) and 10 s (bands at 31 k-points) on 4 vCPUs (Intel Xeon).", "r²SCAN single point with band energies, 4 runs (12 atoms, 48 k-points): from 4 s (bands at 123 k-points) to 10 s (bands at 320 k-points) on 16 vCPUs (AMD EPYC), summing to 26 s.", "BoltzTraP2, band interpolation and Boltzmann transport (12 atoms, 10 bands, 316 irreducible k-points): 8 s on 4 vCPUs (AMD EPYC).", "Together these used 8.5 vCPU-minutes."]}}